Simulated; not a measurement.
{"formula": "C8H10O5", "space_group": "P2_1", "property": "refractive index and optical absorption", "method": {"name": "r²SCAN+rVV10 by independent particles, moved to HSE06's gap, without excitons, local fields, phonons or spin–orbit coupling", "program": "dft", "known_error": "In our tests on three crystals of molecules or rare-gas atoms the refractive index was 6 to 9% too high, partly because their relaxed cells are denser than the measured ones."}, "notes": ["Local fields, which are strong in a molecule or a molecular ion, would lower the index most along its bonds, and can halve the birefringence, though they hardly changed a carbonate's.", "The onsets rest on HSE06's gap, which is too narrow in such crystals, and leave out excitons, which lower a real edge and so take back much of that error, or reverse it. In our two tests, that gap lay 0.3 and 0.4 eV above the measured edge of absorption.", "Coordinates of k are in the reciprocal axes of the conventional cell.", "The remaining notes are on the crystal's structure and ground state.", "In a crystal of molecules, the gap in r²SCAN+rVV10 was typically 35 to 45% narrower than by G₀W₀ in our tests."], "values": {"refractive_index_at_long_wavelengths": 1.66, "electronic_permittivity": 2.76, "refractive_index_at_589_nm": 1.69, "refractive_index_at_589_nm_by_polarisation": {"along b": 1.6, "at 38° from a": 1.69, "at 15° from c": 1.76}, "birefringence_at_long_wavelengths": 0.131, "birefringence_at_589_nm": 0.154, "abbe_number": 38, "onset_of_direct_absorption_at_1_per_μm_eV": 4.94, "onset_above_band_gap_eV": 0.0, "onset_of_direct_absorption_at_10_per_μm_eV": 4.96, "direct_absorption_at_589_nm_per_μm": 0, "efficiency_of_an_ideal_solar_cell_0.5_μm_thick_by_direct_absorption_percent": 0.0}, "structure": {"cell": {"a": 8.519, "b": 4.444, "c": 10.851, "beta": 112.73}, "sites": [["C", "2a", 0.0001, 0, 0.1738], ["C", "2a", 0.0128, 0.5883, 0.6971], ["C", "2a", 0.1573, 0.4268, 0.9393], ["C", "2a", 0.1514, 0.4172, 0.6701], ["C", "2a", 0.3164, 0.416, 0.9165], ["C", "2a", 0.3147, 0.4047, 0.7925], ["C", "2a", 0.4047, 0.5354, 0.3449], ["C", "2a", 0.4759, 0.3312, 0.7775], ["H", "2a", 0.0465, 0.8275, 0.7076], ["H", "2a", 0.1041, 0.0996, 0.1538], ["H", "2a", 0.1062, 0.1867, 0.641], ["H", "2a", 0.1514, 0.8892, 0.4683], ["H", "2a", 0.1639, 0.4726, 0.039], ["H", "2a", 0.1823, 0.3819, 0.503], ["H", "2a", 0.3397, 0.3762, 0.2651], ["H", "2a", 0.3192, 0.7184, 0.3442], ["H", "2a", 0.4357, 0.3961, 1.0021], ["H", "2a", 0.4521, 0.4203, 0.4407], ["O", "2a", 0.0346, 0.1937, 0.8684], ["O", "2a", 0.1484, 0.0648, 0.4125], ["O", "2a", 0.1749, 0.5522, 0.5592], ["O", "2a", 0.3828, 0.9073, 0.1465], ["O", "2a", 0.4467, 0.1515, 0.6715]], "relaxed_in": "r²SCAN+rVV10", "starting_structure": "a measured one from the Crystallography Open Database"}, "ground_state": {"method": "r²SCAN+rVV10", "program": "dft", "energy_above_hull_meV_per_atom": 297, "magnetic_order": "none"}, "notes_on_the_results": {"notes": ["Every transition is moved up by 1.01 eV, which makes the least direct gap 4.94 eV, as in HSE06. That is also its band gap.", "The transition across r²SCAN+rVV10's least direct gap, at the zone-boundary point k = (0, 0, 0.5), is weak: its Kane energy 2|p|²/m is 0.95 eV, as a mean over polarisations. The first transition at that point whose mean Kane energy is 1 eV or more lies 0.57 eV higher. But absorption is strong just above that gap, so the transition across the least direct gap doesn't describe the edge.", "Some polarisation reaches 1 per μm at 4.94 eV, and at 5.31 eV all of them do, a spread of 0.37 eV. The first polarisation lies at 26° from c and the last along b, 90° apart.", "Up to 12 eV, the mean ε₂, smoothed by 0.1 eV, has 5 peaks, of which the lowest in energy and the most prominent are 2.1 at 5.2 eV, 0.74 at 6.7 eV, 0.78 at 7.3 eV and 1.6 at 9.3 eV.", "The remaining notes are on the crystal's structure and ground state.", "Its volume ends 6% smaller than in the measured structure from which it began. The calculation leaves out thermal and zero-point expansion."]}, "run_times": {"this_property": ["HSE06 single point with band energies (46 atoms, 18 k-points, bands at 7 k-points): 26 s on 16 vCPUs (AMD EPYC).", "r²SCAN+rVV10 single point with independent-particle optics (46 atoms, 50 k-points, 172 bands, k·p interpolation between the k-points): 30 s on 16 vCPUs (AMD EPYC).", "r²SCAN+rVV10 single point with independent-particle optics (46 atoms, 50 k-points, 1 k-point for the optics, 66 empty bands): 24 s on 16 vCPUs (AMD EPYC).", "Together these used 21 vCPU-minutes."]}}